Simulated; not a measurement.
{"formula": "MnAl2O4", "space_group": "Fd-3m", "property": "the elastic constants, and the bulk, shear and Young's moduli, in a hybrid", "method": {"name": "small strains in a hybrid, starting from the crystal as relaxed in HSEsol", "program": "dft", "run_in": "HSEsol", "as_run": ["The DFT code strained the relaxed crystal in HSEsol. Its stresses aren't corrected for its coarse k-mesh, since r²SCAN may not hold this insulator's state."], "in_general": "The crystal is strained slightly along each independent direction, in the hybrid that relaxed it and its own magnetic order. Each cell's atoms are relaxed on a coarse k-mesh, and r²SCAN's change of stress on a fine one corrects for that, except in a magnetic or correlated insulator, or where a strain nearly closes r²SCAN's gap. The moduli are Hill's means at 0 K. The DFT code relaxes the crystal and each strained cell's atoms, and gives the stresses. Our own scripts combine them and fit the constants."}, "caution": "Some of these results are doubtful; see the notes after them.", "structure": {"origin_choice": 2, "cell": {"a": 8.138}, "sites": [["Mn", "8a", 0.125, 0.125, 0.125], ["Al", "16d", 0.5, 0.5, 0.5], ["O", "32e", 0.2662, 0.2662, 0.2662]], "relaxed_in": "HSEsol", "starting_structure": "a calculated one from the Materials Project"}, "values": {"bulk_modulus_in_GPa": 210, "shear_modulus_in_GPa": 86, "Young's_modulus_in_GPa": 228}, "notes_on_the_results": {"notes": ["The DFT code strained the relaxed crystal in HSEsol. Its stresses aren't corrected for its coarse k-mesh, since r²SCAN may not hold this insulator's state.", "Elastic constants in GPa (atoms relaxed under strains of about 1%): C₁₁ = 287, C₁₂ = 172, C₄₄ = 113.", "A polycrystal, by Hill's mean: bulk modulus 210 GPa, shear modulus 86.4 GPa, Young's modulus 228 GPa, Poisson's ratio 0.32."]}, "run_times": {"this_calculation": ["HSEsol relaxation in a fixed cell for the elastic constants, 3 runs (14 atoms, 3×3×3 k-mesh, spin-polarised): from 30 s (1 step) to 4.6 min (6 steps) on 16 vCPUs (Intel Xeon), summing to 9.7 min."]}}